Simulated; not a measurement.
{"material": "amorphous SiO₂/largely crystalline HfO₂ with an oxide layer of 75% Mo and 25% Ge", "family": "dipole layers between amorphous silica and largely crystalline hafnia", "design": {"dopant": "Ge", "codopant": "Mo", "share": 75}, "added_cations_1e14_per_cm2": {"Ge": 1.81, "Mo": 5.44}, "method": "Learned potentials made this structure. NEP89 quenched the two films, and PET-MAD relaxed them, and then, with every mass set to 25 u, melted the middle of the stack at 5000 K, held it at 3200 K for 4.5 ps, cooled it to 1400 K in 9 ps and then to 100 K, and relaxed it. r²SCAN at 500 eV (PAW, Γ point, dipole correction) then relaxed it for up to 12 steps, towards 0.12 eV/Å. Atoms tagged 0 stayed where the potentials put them, and those tagged 2 moved as one body. The undoped stacks' and crystalline oxides' values were calculated beforehand in the DFT code, with the same PAW files. A threshold shift is the vacuum step of a blank, which is the same stack with a layer of HfO₂, less this stack's.", "check_against_measurements": "This method missed its check: for six elements, differences between mean shifts were 0.32 V off, where 0.25 was allowed and predicting no change gives 0.44. That supports a large change's direction, and not its size. The other quantities are unchecked. No measured shift was compared for Ge. No measured shift was compared for Mo.", "limits": "There is no silicon channel, gate metal or fixed charge, and the layer was put at the interface by hand. The potentials have no explicit long-range electrostatics. PET-MAD's energies favour large dipoles more than r²SCAN's do, so it probably exaggerates differences between layers. The slab's free faces can set its gap. The melt's height is fixed by an assumed volume for each oxide, which the added thickness mostly repeats.", "note": "This is one small glass. Its step scatters from glass to glass by 0.6 to 1.2 V, depending on the layer, so only the mean of many is a prediction. A state's shares are as the DFT code divides it among the atoms, and another division would give other shares.", "zero_of_the_shifts": "The blank only adds HfO₂ to HfO₂, which should shift nothing, yet its vacuum step lies 0.26 ± 0.05 V from that of the stack with no layer, for an unknown cause. So the zero of these shifts is unsure by about that much, and those from the blank were mostly more negative than the measured ones. This layer's mean shift is negative from the blank and positive from the stack with no layer, so the calculation doesn't show which way it moves a threshold.", "threshold_shift_of_all_cells_V": {"mean": -0.179, "standard_error": 0.084, "cells": 123, "mean_from_the_stack_with_no_layer": 0.086}, "r2SCAN": {"vacuum_step_hafnia_less_silica_eV": -1.675, "slab_gap_eV": 2.78, "highest_filled_state_shares": {"O": 0.95, "Si": 0.0, "Hf": 0.05, "Ge": 0.0, "Mo": 0.0}, "lowest_empty_state_shares": {"O": 0.36, "Si": 0.03, "Hf": 0.0, "Ge": 0.0, "Mo": 0.61}, "threshold_shift_V": 0.083, "largest_force_left_eV_per_angstrom": 0.114, "dopants": {"Ge": {"effective_coordination_number": 4.32, "oxygen_bond_angstrom": 1.794, "share_of_its_oxygens_on_Si": 0.11, "share_of_its_oxygens_on_Hf": 0.89}, "Mo": {"effective_coordination_number": 3.93, "oxygen_bond_angstrom": 1.784, "share_of_its_oxygens_on_Si": 0.36, "share_of_its_oxygens_on_Hf": 0.32}}, "Si_O_Si_bridges": 42, "oxygens_on_one_Si": 12, "O_O_bonds": 0}, "structure_from_the_learned_potentials": {"cell_angstrom": [10.5, 10.5, 30.0], "elements": "O O O Si O Si O Si O O O Si Si O Si O Si O O Si O O O Si Si O O O Si Si O Si O Si O Si O Si O Si O O Si O Si O O O O Si O O O O O O O O O O Si O Si O Si O O O O O Si O O O O O Hf O Hf Hf Hf Hf O O O O Hf O O Hf O O Hf O O Hf O O Hf O O O Hf O O O O Hf O Hf Hf O O O Hf O Hf O Hf O Hf O O Hf O O O O O O O O O O Hf Hf O Hf O Hf O O Hf O Ge O O O O Mo O Mo O O O Mo O Mo O O O Mo O O O Ge O O O O O O Mo O", "tags": "000101100101110000010110110111000110101010011011010010101100001101010001111121112211212122222212221121112121221222111212111222212112112122122112111111111111111111111111111111", "positions_angstrom": [[5.747, 2.725, 7.428], [1.735, 3.892, 5.459], [0.318, 4.396, 7.606], [6.37, 2.962, 8.874], [6.294, 5.914, 7.288], [5.176, 3.29, 11.507], [0.288, 3.516, 10.054], [0.259, 4.372, 5.978], [9.318, 0.576, 5.198], [9.088, 7.392, 17.637], [5.131, 6.697, 5.192], [5.284, 7.504, 15.375], [0.391, 4.906, 9.145], [9.534, 5.025, 13.937], [8.843, 1.992, 5.858], [10.344, 5.91, 5.575], [7.461, 5.685, 8.39], [9.013, 8.357, 5.838], [1.593, 8.544, 7.562], [10.034, 7.152, 10.831], [6.5, 4.325, 5.237], [5.971, 7.873, 11.913], [9.938, 10.212, 13.507], [5.953, 2.95, 5.839], [1.688, 7.728, 9.006], [5.484, 3.936, 14.854], [3.918, 0.04, 8.424], [9.762, 5.795, 9.953], [0.431, 5.622, 13.344], [4.239, 8.961, 8.748], [9.634, 3.344, 5.368], [9.035, 6.769, 6.04], [1.346, 0.962, 8.23], [2.794, 3.831, 13.161], [6.035, 1.945, 11.85], [6.416, 5.857, 5.659], [5.781, 6.509, 14.228], [2.049, 9.017, 6.079], [7.023, 1.613, 9.456], [10.226, 0.905, 8.261], [7.067, 6.697, 9.629], [4.352, 7.884, 7.531], [3.193, 3.701, 6.187], [1.615, 6.061, 9.026], [5.239, 5.057, 13.742], [0.735, 9.336, 5.222], [3.066, 8.298, 9.668], [5.814, 4.573, 12.303], [9.304, 1.963, 7.427], [7.311, 1.311, 11.037], [8.743, 6.346, 7.612], [9.842, 10.011, 7.534], [1.328, 4.408, 12.764], [4.4, 3.028, 5.274], [0.454, 8.162, 9.96], [3.531, 5.275, 6.668], [5.257, 3.525, 9.905], [3.605, 3.186, 11.9], [7.236, 1.981, 5.523], [2.794, 10.474, 6.187], [9.833, 9.723, 5.934], [7.792, 6.409, 5.084], [10.139, 2.224, 10.861], [8.612, 2.235, 11.492], [3.943, 6.858, 6.295], [9.909, 0.997, 9.817], [7.516, 4.09, 8.707], [0.239, 6.744, 12.226], [2.828, 7.73, 5.481], [3.059, 2.506, 7.31], [2.815, 0.906, 7.539], [5.693, 9.006, 9.436], [2.227, 7.99, 21.276], [8.431, 0.022, 17.816], [3.209, 4.655, 16.432], [5.762, 5.389, 20.927], [0.411, 5.602, 24.485], [1.968, 0.375, 21.032], [7.196, 1.525, 17.355], [0.335, 1.752, 20.676], [2.162, 8.267, 23.381], [7.41, 5.603, 24.485], [7.057, 10.217, 20.206], [8.435, 2.74, 16.367], [7.412, 6.856, 22.902], [7.179, 5.313, 18.792], [9.16, 8.266, 23.384], [5.882, 2.651, 21.268], [7.409, 4.132, 23.098], [5.657, 3.016, 23.388], [0.41, 9.382, 23.098], [9.159, 4.455, 24.913], [7.412, 0.351, 24.491], [7.408, 1.605, 22.91], [0.546, 3.128, 19.285], [0.41, 0.35, 24.492], [5.665, 9.704, 24.913], [2.16, 4.453, 24.915], [5.545, 9.125, 19.494], [2.18, 2.834, 21.304], [7.413, 9.384, 23.094], [4.037, 5.036, 19.181], [2.345, 3.836, 19.443], [3.916, 2.472, 19.716], [5.655, 1.648, 24.864], [7.343, 2.466, 19.137], [2.158, 6.896, 24.853], [0.296, 6.824, 20.802], [5.66, 6.898, 24.855], [3.909, 5.603, 24.484], [4.278, 2.777, 15.931], [3.907, 4.13, 23.095], [9.158, 9.702, 24.916], [9.162, 1.646, 24.864], [8.881, 9.291, 19.31], [9.425, 0.35, 20.48], [2.217, 9.307, 19.687], [2.158, 1.643, 24.866], [7.463, 6.544, 20.796], [5.658, 4.457, 24.91], [3.933, 6.51, 20.709], [4.229, 10.396, 20.323], [2.762, 9.685, 17.692], [2.158, 3.013, 23.39], [0.41, 6.855, 22.9], [3.91, 6.856, 22.9], [2.163, 9.701, 24.911], [6.176, 7.26, 16.72], [9.163, 6.896, 24.857], [9.175, 2.755, 21.341], [1.934, 5.553, 20.504], [0.41, 1.603, 22.908], [0.335, 4.364, 16.387], [5.604, 7.942, 21.239], [9.158, 3.015, 23.389], [5.644, 3.757, 19.516], [3.907, 1.604, 22.908], [5.663, 8.267, 23.381], [2.547, 2.429, 17.438], [3.912, 0.35, 24.491], [3.915, 9.383, 23.097], [5.463, 2.97, 17.575], [7.63, 1.513, 20.865], [0.41, 4.13, 23.098], [5.087, 10.366, 16.041], [0.841, 0.593, 15.816], [5.404, 9.054, 14.954], [2.799, 2.818, 14.4], [6.009, 1.306, 15.623], [2.342, 6.117, 16.063], [1.194, 6.329, 14.628], [6.945, 8.352, 10.665], [1.599, 6.608, 17.49], [3.846, 7.929, 19.276], [9.244, 5.664, 20.567], [1.922, 0.736, 17.187], [0.669, 1.771, 12.032], [9.567, 3.792, 15.41], [7.351, 10.187, 11.166], [9.025, 8.097, 21.246], [3.71, 7.315, 15.79], [7.68, 6.404, 17.432], [10.307, 2.513, 14.48], [0.374, 8.438, 19.463], [8.686, 7.926, 11.214], [3.507, 1.356, 21.055], [3.578, 0.739, 15.915], [7.239, 7.871, 19.192], [0.978, 0.568, 18.718], [5.699, 10.185, 17.677], [8.149, 5.31, 16.174], [2.119, 10.369, 13.518], [0.716, 0.791, 13.664], [3.61, 5.212, 13.582]]}, "structure_after_r2SCAN": {"cell_angstrom": [10.5, 10.5, 30.0], "elements": "O O O Si O Si O Si O O O Si Si O Si O Si O O Si O O O Si Si O O O Si Si O Si O Si O Si O Si O Si O O Si O Si O O O O Si O O O O O O O O O O Si O Si O Si O O O O O Si O O O O O Hf O Hf Hf Hf Hf O O O O Hf O O Hf O O Hf O O Hf O O Hf O O O Hf O O O O Hf O Hf Hf O O O Hf O Hf O Hf O Hf O O Hf O O O O O O O O O O Hf Hf O Hf O Hf O O Hf O Ge O O O O Mo O Mo O O O Mo O Mo O O O Mo O O O Ge O O O O O O Mo O", "tags": "000101100101110000010110110111000110101010011011010010101100001101010001111121112211212122222212221121112121221222111212111222212112112122122112111111111111111111111111111111", "positions_angstrom": [[5.747, 2.725, 7.428], [1.735, 3.892, 5.459], [0.318, 4.396, 7.606], [6.383, 2.951, 8.872], [6.294, 5.914, 7.288], [5.213, 3.257, 11.51], [0.298, 3.514, 10.054], [0.259, 4.372, 5.978], [9.318, 0.576, 5.198], [9.173, 7.3, 17.76], [5.131, 6.697, 5.192], [5.404, 7.445, 15.374], [0.398, 4.905, 9.146], [9.627, 4.991, 13.997], [8.843, 1.992, 5.858], [10.344, 5.91, 5.575], [7.461, 5.685, 8.39], [9.013, 8.357, 5.838], [1.593, 8.544, 7.562], [10.042, 7.139, 10.844], [6.5, 4.325, 5.237], [5.973, 7.864, 11.922], [10.106, 10.129, 13.452], [5.953, 2.95, 5.839], [1.689, 7.729, 9.01], [5.564, 3.842, 14.836], [3.918, 0.04, 8.424], [9.767, 5.791, 9.954], [0.498, 5.616, 13.37], [4.242, 8.96, 8.747], [9.634, 3.344, 5.368], [9.035, 6.769, 6.04], [1.346, 0.962, 8.23], [2.851, 3.81, 13.189], [6.064, 1.909, 11.841], [6.416, 5.857, 5.659], [5.898, 6.432, 14.24], [2.049, 9.017, 6.079], [7.051, 1.606, 9.443], [10.226, 0.905, 8.261], [7.064, 6.687, 9.63], [4.352, 7.884, 7.531], [3.193, 3.701, 6.187], [1.616, 6.062, 9.022], [5.322, 4.994, 13.755], [0.735, 9.336, 5.222], [3.07, 8.292, 9.667], [5.868, 4.536, 12.298], [9.304, 1.963, 7.427], [7.341, 1.288, 11.022], [8.743, 6.346, 7.612], [9.842, 10.011, 7.534], [1.406, 4.42, 12.776], [4.4, 3.028, 5.274], [0.46, 8.153, 9.976], [3.531, 5.275, 6.668], [5.269, 3.496, 9.909], [3.652, 3.162, 11.93], [7.236, 1.981, 5.523], [2.794, 10.474, 6.187], [9.833, 9.723, 5.934], [7.792, 6.409, 5.084], [10.161, 2.216, 10.864], [8.634, 2.216, 11.49], [3.943, 6.858, 6.295], [9.928, 0.989, 9.82], [7.516, 4.09, 8.707], [0.249, 6.716, 12.239], [2.828, 7.73, 5.481], [3.059, 2.506, 7.31], [2.815, 0.906, 7.539], [5.702, 8.995, 9.432], [2.238, 7.923, 21.289], [8.468, -0.048, 17.837], [3.321, 4.59, 16.446], [5.775, 5.308, 20.942], [0.409, 5.51, 24.502], [1.983, 0.318, 21.008], [7.275, 1.481, 17.374], [0.334, 1.695, 20.68], [2.16, 8.175, 23.397], [7.408, 5.511, 24.502], [7.09, 10.111, 20.236], [8.548, 2.701, 16.44], [7.41, 6.764, 22.918], [7.217, 5.229, 18.806], [9.158, 8.174, 23.4], [5.872, 2.548, 21.284], [7.407, 4.04, 23.114], [5.656, 2.924, 23.404], [0.408, 9.29, 23.114], [9.157, 4.363, 24.929], [7.41, 0.259, 24.508], [7.406, 1.513, 22.926], [0.571, 3.052, 19.274], [0.409, 0.258, 24.508], [5.663, 9.612, 24.929], [2.158, 4.361, 24.932], [5.565, 9.059, 19.501], [2.184, 2.773, 21.313], [7.411, 9.292, 23.111], [4.05, 4.964, 19.206], [2.358, 3.776, 19.448], [3.921, 2.395, 19.716], [5.653, 1.556, 24.88], [7.354, 2.384, 19.176], [2.157, 6.804, 24.87], [0.299, 6.754, 20.82], [5.658, 6.806, 24.872], [3.907, 5.511, 24.5], [4.344, 2.709, 15.931], [3.905, 4.038, 23.112], [9.156, 9.61, 24.932], [9.16, 1.554, 24.88], [8.906, 9.207, 19.316], [9.451, 0.279, 20.473], [2.238, 9.238, 19.69], [2.156, 1.551, 24.883], [7.463, 6.473, 20.815], [5.656, 4.365, 24.926], [3.941, 6.44, 20.721], [4.268, 10.322, 20.369], [2.866, 9.656, 17.733], [2.156, 2.921, 23.407], [0.408, 6.763, 22.917], [3.909, 6.764, 22.917], [2.161, 9.609, 24.927], [6.286, 7.205, 16.721], [9.161, 6.804, 24.874], [9.176, 2.669, 21.355], [1.93, 5.491, 20.51], [0.408, 1.511, 22.925], [0.474, 4.297, 16.388], [5.614, 7.862, 21.248], [9.156, 2.923, 23.406], [5.66, 3.667, 19.536], [3.905, 1.512, 22.925], [5.661, 8.175, 23.398], [2.592, 2.346, 17.422], [3.911, 0.258, 24.507], [3.913, 9.291, 23.114], [5.502, 2.906, 17.584], [7.64, 1.413, 20.888], [0.408, 4.038, 23.115], [5.185, 10.312, 16.037], [0.964, 0.49, 15.742], [5.522, 8.996, 14.956], [2.83, 2.784, 14.415], [6.118, 1.247, 15.632], [2.459, 6.052, 16.059], [1.288, 6.314, 14.641], [6.946, 8.333, 10.668], [1.734, 6.56, 17.49], [3.862, 7.86, 19.297], [9.246, 5.593, 20.613], [1.986, 0.659, 17.172], [0.702, 1.785, 12.03], [9.67, 3.739, 15.445], [7.386, 10.168, 11.145], [9.029, 8.026, 21.254], [3.828, 7.247, 15.781], [7.755, 6.338, 17.481], [10.373, 2.453, 14.495], [0.406, 8.375, 19.488], [8.684, 7.894, 11.228], [3.526, 1.286, 21.063], [3.67, 0.666, 15.896], [7.24, 7.784, 19.19], [0.982, 0.497, 18.658], [5.749, 10.127, 17.69], [8.265, 5.252, 16.227], [2.27, 10.419, 13.409], [0.831, 0.762, 13.642], [3.691, 5.172, 13.635]]}, "run_times": ["melt and quench of 2 cells with the learned potential PET-MAD, 64 runs (174 atoms): 3,781 to 7,024 s each on 4 vCPUs (AMD EPYC, Intel Xeon).", "r²SCAN relaxation, 128 runs (174 atoms): 132 to 1,080 s each on 16 vCPUs (AMD EPYC, Intel Xeon).", "HSE06 single point, 3 runs (174 atoms): 662 to 1,084 s each on 16 vCPUs (AMD EPYC, Intel Xeon)."]}